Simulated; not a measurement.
{"formula": "Cs2PO3F", "space_group": "Pnma", "property": "infrared spectrum", "method": {"name": "r²SCAN, from the harmonic vibrations at Γ and the Born charges", "program": "dft", "known_error": "In our tests of r²SCAN on 200 measured infrared and Raman lines of 41 crystals, half of the frequencies were within 1.6% and nine in ten within 7%, soft ones worst, but no intensity was compared with a measurement."}, "notes": ["By symmetry, the optical modes are 13Ag + 8B1g + 13B2g + 8B3g, seen in Raman spectra alone; 12B1u + 7B2u + 12B3u, seen in infrared spectra alone; and 8Au, seen in neither.", "Only a few kinds of bond are examined in naming a mode's motion, so it may also stretch others.", "The lines are at their harmonic, transverse frequencies. Stability away from Γ wasn't calculated. Intensities are areas, averaged over directions and for a mole of the formula as it's written. A relative one has the largest as 100, and is null where symmetry forbids the line. Brackets give the direction of the field that is absorbed. Only the main shares of the kinetic energy are given.", "The remaining notes are on the crystal's structure and ground state.", "The gap in r²SCAN is typically 20 to 30% too narrow, by our tests."], "caution": "Some of these results are doubtful; see the notes after them.", "values": {"infrared_active_lines": 31, "strongest_line_cm-1": 1152, "its_intensity_km_per_mol": 789, "total_intensity_km_per_mol": 2611, "highest_polar_longitudinal_frequency_cm-1": 1200, "lines": [{"frequency_cm-1": 32, "symmetry": "Au", "relative_intensity": null, "raman_active": false, "kinetic_energy": "Cs 60%, F 24%"}, {"frequency_cm-1": 35, "symmetry": "Ag", "relative_intensity": null, "raman_active": true, "kinetic_energy": "Cs 72%, O 18%"}, {"frequency_cm-1": 39, "symmetry": "B3g", "relative_intensity": null, "raman_active": true, "kinetic_energy": "Cs 73%, O 16%"}, {"frequency_cm-1": 45, "symmetry": "B1u (∥ c)", "relative_intensity": 0, "raman_active": false, "kinetic_energy": "Cs 89%"}, {"frequency_cm-1": 47, "symmetry": "B1g", "relative_intensity": null, "raman_active": true, "kinetic_energy": "Cs 81%"}, {"frequency_cm-1": 50, "symmetry": "Ag", "relative_intensity": null, "raman_active": true, "kinetic_energy": "Cs 86%"}, {"frequency_cm-1": 51, "symmetry": "Ag", "relative_intensity": null, "raman_active": true, "kinetic_energy": "Cs 94%"}, {"frequency_cm-1": 52, "symmetry": "B2g", "relative_intensity": null, "raman_active": true, "kinetic_energy": "Cs 97%"}, {"frequency_cm-1": 52, "symmetry": "B1g", "relative_intensity": null, "raman_active": true, "kinetic_energy": "Cs 84%"}, {"frequency_cm-1": 53, "symmetry": "B3g", "relative_intensity": null, "raman_active": true, "kinetic_energy": "Cs 74%"}, {"frequency_cm-1": 54, "symmetry": "Au", "relative_intensity": null, "raman_active": false, "kinetic_energy": "Cs 87%"}, {"frequency_cm-1": 57, "symmetry": "B3u (∥ a)", "relative_intensity": 0, "raman_active": false, "kinetic_energy": "Cs 99%"}, {"frequency_cm-1": 57, "symmetry": "B2g", "relative_intensity": null, "raman_active": true, "kinetic_energy": "Cs 99%"}, {"frequency_cm-1": 60, "symmetry": "Ag", "relative_intensity": null, "raman_active": true, "kinetic_energy": "Cs 91%"}, {"frequency_cm-1": 61, "symmetry": "B3u (∥ a)", "relative_intensity": 0, "raman_active": false, "kinetic_energy": "Cs 95%"}, {"frequency_cm-1": 64, "symmetry": "B2u (∥ b)", "relative_intensity": 0, "raman_active": false, "kinetic_energy": "Cs 67%, F 19%"}, {"frequency_cm-1": 67, "symmetry": "B1u (∥ c)", "relative_intensity": 0, "raman_active": false, "kinetic_energy": "Cs 95%"}, {"frequency_cm-1": 68, "symmetry": "B3u (∥ a)", "relative_intensity": 0, "raman_active": false, "kinetic_energy": "Cs 95%"}, {"frequency_cm-1": 73, "symmetry": "B2g", "relative_intensity": null, "raman_active": true, "kinetic_energy": "Cs 91%"}, {"frequency_cm-1": 73, "symmetry": "B2u (∥ b)", "relative_intensity": 1, "raman_active": false, "kinetic_energy": "F 39%, Cs 36%, O 23%"}, {"frequency_cm-1": 74, "symmetry": "B1g", "relative_intensity": null, "raman_active": true, "kinetic_energy": "F 60%, O 35%", "motion": "turns PO₃F groups"}, {"frequency_cm-1": 77, "symmetry": "Au", "relative_intensity": null, "raman_active": false, "kinetic_energy": "Cs 40%, F 39%, O 19%"}, {"frequency_cm-1": 80, "symmetry": "B3g", "relative_intensity": null, "raman_active": true, "kinetic_energy": "F 37%, O 31%, Cs 28%"}, {"frequency_cm-1": 83, "symmetry": "B2g", "relative_intensity": null, "raman_active": true, "kinetic_energy": "Cs 77%"}, {"frequency_cm-1": 86, "symmetry": "B2g", "relative_intensity": null, "raman_active": true, "kinetic_energy": "F 51%, O 31%, Cs 16%", "motion": "turns PO₃F groups"}, {"frequency_cm-1": 86, "symmetry": "B3g", "relative_intensity": null, "raman_active": true, "kinetic_energy": "O 89%", "motion": "turns PO₃F groups"}, {"frequency_cm-1": 87, "symmetry": "B1u (∥ c)", "relative_intensity": 0, "raman_active": false, "kinetic_energy": "Cs 92%"}, {"frequency_cm-1": 88, "symmetry": "B2u (∥ b)", "relative_intensity": 0, "raman_active": false, "kinetic_energy": "O 95%", "motion": "turns PO₃F groups"}, {"frequency_cm-1": 92, "symmetry": "B3u (∥ a)", "relative_intensity": 0, "raman_active": false, "kinetic_energy": "F 56%, O 34%", "motion": "turns PO₃F groups"}, {"frequency_cm-1": 92, "symmetry": "Ag", "relative_intensity": null, "raman_active": true, "kinetic_energy": "F 51%, O 26%"}, {"frequency_cm-1": 95, "symmetry": "Au", "relative_intensity": null, "raman_active": false, "kinetic_energy": "O 81%", "motion": "turns PO₃F groups"}, {"frequency_cm-1": 95, "symmetry": "B1u (∥ c)", "relative_intensity": 4, "raman_active": false, "kinetic_energy": "F 40%, Cs 26%, O 23%"}, {"frequency_cm-1": 98, "symmetry": "B1g", "relative_intensity": null, "raman_active": true, "kinetic_energy": "O 93%", "motion": "turns PO₃F groups"}, {"frequency_cm-1": 101, "symmetry": "Ag", "relative_intensity": null, "raman_active": true, "kinetic_energy": "O 54%, Cs 26%"}, {"frequency_cm-1": 102, "symmetry": "B1u (∥ c)", "relative_intensity": 4, "raman_active": false, "kinetic_energy": "O 64%, F 19%", "motion": "turns PO₃F groups"}, {"frequency_cm-1": 104, "symmetry": "B3g", "relative_intensity": null, "raman_active": true, "kinetic_energy": "O 62%, P 20%, Cs 18%", "motion": "shifts PO₃F groups"}, {"frequency_cm-1": 104, "symmetry": "B3u (∥ a)", "relative_intensity": 13, "raman_active": false, "kinetic_energy": "O 37%, Cs 28%, P 21%", "motion": "shifts PO₃F groups"}, {"frequency_cm-1": 106, "symmetry": "B2u (∥ b)", "relative_intensity": 13, "raman_active": false, "kinetic_energy": "O 62%, Cs 20%, P 18%"}, {"frequency_cm-1": 106, "symmetry": "Ag", "relative_intensity": null, "raman_active": true, "kinetic_energy": "O 46%, P 23%, Cs 20%", "motion": "shifts PO₃F groups"}, {"frequency_cm-1": 108, "symmetry": "B1g", "relative_intensity": null, "raman_active": true, "kinetic_energy": "O 57%, Cs 26%, P 16%"}, {"frequency_cm-1": 108, "symmetry": "B1u (∥ c)", "relative_intensity": 6, "raman_active": false, "kinetic_energy": "O 45%, P 23%, Cs 20%", "motion": "shifts PO₃F groups"}, {"frequency_cm-1": 110, "symmetry": "Au", "relative_intensity": null, "raman_active": false, "kinetic_energy": "O 83%", "motion": "turns PO₃F groups"}, {"frequency_cm-1": 117, "symmetry": "B2g", "relative_intensity": null, "raman_active": true, "kinetic_energy": "O 59%, P 22%, Cs 19%", "motion": "shifts PO₃F groups"}, {"frequency_cm-1": 124, "symmetry": "B2g", "relative_intensity": null, "raman_active": true, "kinetic_energy": "O 46%, P 33%, F 19%", "motion": "shifts PO₃F groups"}, {"frequency_cm-1": 135, "symmetry": "B3u (∥ a)", "relative_intensity": 0, "raman_active": false, "kinetic_energy": "O 67%, P 30%", "motion": "shifts PO₃F groups"}, {"frequency_cm-1": 356, "symmetry": "Ag", "relative_intensity": null, "raman_active": true, "kinetic_energy": "O 69%, F 30%", "motion": "bends PO₃F groups"}, {"frequency_cm-1": 357, "symmetry": "B3u (∥ a)", "relative_intensity": 0, "raman_active": false, "kinetic_energy": "O 69%, F 31%", "motion": "bends PO₃F groups"}, {"frequency_cm-1": 358, "symmetry": "B2u (∥ b)", "relative_intensity": 0, "raman_active": false, "kinetic_energy": "O 70%, F 29%", "motion": "bends PO₃F groups"}, {"frequency_cm-1": 358, "symmetry": "Au", "relative_intensity": null, "raman_active": false, "kinetic_energy": "O 70%, F 29%", "motion": "bends PO₃F groups"}, {"frequency_cm-1": 360, "symmetry": "B3g", "relative_intensity": null, "raman_active": true, "kinetic_energy": "O 69%, F 30%", "motion": "bends PO₃F groups"}, {"frequency_cm-1": 360, "symmetry": "B2g", "relative_intensity": null, "raman_active": true, "kinetic_energy": "O 68%, F 31%", "motion": "bends PO₃F groups"}, {"frequency_cm-1": 361, "symmetry": "B1g", "relative_intensity": null, "raman_active": true, "kinetic_energy": "O 70%, F 29%", "motion": "bends PO₃F groups"}, {"frequency_cm-1": 366, "symmetry": "B1u (∥ c)", "relative_intensity": 0, "raman_active": false, "kinetic_energy": "O 71%, F 28%", "motion": "bends PO₃F groups"}, {"frequency_cm-1": 507, "symmetry": "B3u (∥ a)", "relative_intensity": 5, "raman_active": false, "kinetic_energy": "O 51%, F 38%", "motion": "bends PO₃F groups"}, {"frequency_cm-1": 508, "symmetry": "Ag", "relative_intensity": null, "raman_active": true, "kinetic_energy": "O 50%, F 40%", "motion": "bends PO₃F groups"}, {"frequency_cm-1": 508, "symmetry": "B1u (∥ c)", "relative_intensity": 0, "raman_active": false, "kinetic_energy": "O 52%, F 37%", "motion": "bends PO₃F groups"}, {"frequency_cm-1": 509, "symmetry": "B2g", "relative_intensity": null, "raman_active": true, "kinetic_energy": "O 52%, F 39%", "motion": "bends PO₃F groups"}, {"frequency_cm-1": 517, "symmetry": "B1u (∥ c)", "relative_intensity": 11, "raman_active": false, "kinetic_energy": "O 68%, P 23%", "motion": "bends PO₃F groups"}, {"frequency_cm-1": 518, "symmetry": "Ag", "relative_intensity": null, "raman_active": true, "kinetic_energy": "O 69%, P 23%", "motion": "bends PO₃F groups"}, {"frequency_cm-1": 518, "symmetry": "Au", "relative_intensity": null, "raman_active": false, "kinetic_energy": "O 70%, P 23%", "motion": "bends PO₃F groups"}, {"frequency_cm-1": 518, "symmetry": "B2u (∥ b)", "relative_intensity": 11, "raman_active": false, "kinetic_energy": "O 69%, P 23%", "motion": "bends PO₃F groups"}, {"frequency_cm-1": 520, "symmetry": "B3g", "relative_intensity": null, "raman_active": true, "kinetic_energy": "O 69%, P 23%", "motion": "bends PO₃F groups"}, {"frequency_cm-1": 521, "symmetry": "B1g", "relative_intensity": null, "raman_active": true, "kinetic_energy": "O 69%, P 23%", "motion": "bends PO₃F groups"}, {"frequency_cm-1": 526, "symmetry": "B3u (∥ a)", "relative_intensity": 0, "raman_active": false, "kinetic_energy": "O 72%, P 20%", "motion": "bends PO₃F groups"}, {"frequency_cm-1": 527, "symmetry": "B2g", "relative_intensity": null, "raman_active": true, "kinetic_energy": "O 70%, P 20%", "motion": "bends PO₃F groups"}, {"frequency_cm-1": 653, "symmetry": "B3u (∥ a)", "relative_intensity": 55, "raman_active": false, "kinetic_energy": "P 51%, F 42%", "motion": "stretches P–F"}, {"frequency_cm-1": 662, "symmetry": "B1u (∥ c)", "relative_intensity": 0, "raman_active": false, "kinetic_energy": "P 51%, F 42%", "motion": "stretches P–F"}, {"frequency_cm-1": 667, "symmetry": "Ag", "relative_intensity": null, "raman_active": true, "kinetic_energy": "P 52%, F 39%", "motion": "stretches P–F"}, {"frequency_cm-1": 679, "symmetry": "B2g", "relative_intensity": null, "raman_active": true, "kinetic_energy": "P 51%, F 38%", "motion": "stretches P–F"}, {"frequency_cm-1": 991, "symmetry": "B3u (∥ a)", "relative_intensity": 11, "raman_active": false, "kinetic_energy": "O 93%", "motion": "stretches P–O symmetrically"}, {"frequency_cm-1": 992, "symmetry": "B1u (∥ c)", "relative_intensity": 0, "raman_active": false, "kinetic_energy": "O 92%", "motion": "stretches P–O symmetrically"}, {"frequency_cm-1": 994, "symmetry": "Ag", "relative_intensity": null, "raman_active": true, "kinetic_energy": "O 92%", "motion": "stretches P–O symmetrically"}, {"frequency_cm-1": 997, "symmetry": "B2g", "relative_intensity": null, "raman_active": true, "kinetic_energy": "O 91%", "motion": "stretches P–O symmetrically"}, {"frequency_cm-1": 1146, "symmetry": "Ag", "relative_intensity": null, "raman_active": true, "kinetic_energy": "O 55%, P 45%", "motion": "stretches P–O antisymmetrically"}, {"frequency_cm-1": 1147, "symmetry": "B1u (∥ c)", "relative_intensity": 94, "raman_active": false, "kinetic_energy": "O 55%, P 45%", "motion": "stretches P–O antisymmetrically"}, {"frequency_cm-1": 1151, "symmetry": "B1g", "relative_intensity": null, "raman_active": true, "kinetic_energy": "O 55%, P 45%", "motion": "stretches P–O antisymmetrically"}, {"frequency_cm-1": 1152, "symmetry": "B2u (∥ b)", "relative_intensity": 100, "raman_active": false, "kinetic_energy": "O 55%, P 45%", "motion": "stretches P–O antisymmetrically"}, {"frequency_cm-1": 1152, "symmetry": "Au", "relative_intensity": null, "raman_active": false, "kinetic_energy": "O 55%, P 45%", "motion": "stretches P–O antisymmetrically"}, {"frequency_cm-1": 1153, "symmetry": "B3g", "relative_intensity": null, "raman_active": true, "kinetic_energy": "O 55%, P 45%", "motion": "stretches P–O antisymmetrically"}, {"frequency_cm-1": 1153, "symmetry": "B2g", "relative_intensity": null, "raman_active": true, "kinetic_energy": "O 55%, P 45%", "motion": "stretches P–O antisymmetrically"}, {"frequency_cm-1": 1188, "symmetry": "B3u (∥ a)", "relative_intensity": 0, "raman_active": false, "kinetic_energy": "O 55%, P 45%", "motion": "stretches P–O antisymmetrically"}]}, "structure": {"cell": {"a": 8.353, "b": 6.374, "c": 11.019}, "sites": [["Cs", "4c", 0.0023, 0.25, 0.213], ["Cs", "4c", 0.3281, 0.25, 0.9167], ["P", "4c", 0.2523, 0.25, 0.5835], ["O", "4c", 0.2021, 0.25, 0.4516], ["O", "8d", 0.2156, 0.0499, 0.6514], ["F", "4c", 0.4498, 0.25, 0.5767]], "relaxed_in": "r²SCAN", "starting_structure": "a measured one from the Crystallography Open Database"}, "ground_state": {"method": "r²SCAN", "program": "dft", "energy_above_hull_meV_per_atom": 0, "magnetic_order": "none"}, "notes_on_the_results": {"notes": ["The second strongest line, at 1147 cm⁻¹, is 94% as strong as the strongest, so a small error could make them change places.", "The Born charges, as means over directions and each element's atoms, are 1.35 for Cs, 3.03 for P, −1.55 for O and −1.08 for F. A line's dipole needn't follow from the mean Born charges, since their principal values run from −2.22 to −1.12 for O and from −1.86 to −0.66 for F."]}, "run_times": {"this_property": ["r²SCAN DFPT Γ-point phonons, permittivity and Born charges with their ground state (28 atoms, 18 k-points, further k-points of its own for the field's response): 46 s on 16 vCPUs (AMD EPYC)."]}}